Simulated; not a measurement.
{"formula": "ZrAs2O7", "space_group": "C2/c", "property": "relaxed structure and formation energy", "method": {"name": "r²SCAN", "program": "dft", "known_error": "On oxides and halides in our tests, it missed measured formation enthalpies by 0.07 eV per atom and volumes by 1% on average. Its competing phases and elements may have used any of our builds. Put on one zero, their energies agreed within 0.13 meV per atom in nine of ten, but about one magnetic run in fifty ended in another state."}, "notes": ["A learned potential took the relaxation's first steps, and DFT finished it. No distortion of lower symmetry was looked for, except any that an order of spins or orbitals brings, so the crystal may be unstable against one.", "The hull is built from a list of measured and predicted phases of these elements, in the same method. Most of those were relaxed by a learned potential and then loosely by DFT, which in a few left the potential's cell as it was.", "In our tests the cohesive energies of 22 transition metals missed by 0.4 eV per atom on average, and a compound carries its elements' errors in proportion.", "A label such as O1 counts that element's sites, in the structure's order.", "The formation energy is relative to ω-Zr (lower in r²SCAN than its usual form), black As (not its usual form) and O₂ molecules.", "The gap in r²SCAN is typically 20 to 30% too narrow, by our tests."], "caution": "Some of these results are doubtful; see the notes after them.", "values": {"formation_energy_eV_per_atom": -2.048, "energy_above_hull_meV_per_atom": 0, "cohesive_energy_eV_per_atom": 5.18, "band_gap_eV": 4.74, "gap_is_direct": false, "least_direct_gap_eV": 4.85, "density_g_per_cm3": 4.11, "volume_Å3_per_atom": 14.27, "magnetic_order": "none", "dimensions_of_bonding": 3, "is_polar": false, "nearest_neighbours_Å": {"As–O": 1.66, "Zr–O": 2.06}, "neighbours": {"Zr": "6 O (2 at 2.06, 2 at 2.09 and 2 at 2.10 Å) [ZrO₆ octahedron]", "As": "4 O (2 at 1.66, 1 at 1.67 and 1 at 1.75 Å) [AsO₄ tetrahedron, angles 105 to 113°]", "O1": "2 As at 1.75 Å (122° apart)", "O2": "1 As at 1.66 Å and 1 Zr at 2.06 Å (As–O–Zr 166°)", "O3": "1 As at 1.67 Å and 1 Zr at 2.09 Å (As–O–Zr 133°)", "O4": "1 As at 1.66 Å and 1 Zr at 2.10 Å (As–O–Zr 136°)"}, "lowest_mixture_of_other_formulas": [{"formula": "Zr2O(AsO4)2", "space_group": "C2/m", "share_of_atoms": 0.65, "formation_energy_eV_per_atom": -2.461, "structure_is_by_analogy": true}, {"formula": "As2O5", "space_group": "P2_12_12_1", "share_of_atoms": 0.35, "formation_energy_eV_per_atom": -1.209, "structure_is_from": "the Materials Project"}], "energy_above_that_mixture_meV_per_atom": -25}, "structure": {"cell": {"a": 7.156, "b": 8.314, "c": 9.847, "beta": 103.07}, "sites": [["Zr", "4a", 0, 0, 0], ["As", "8f", 0.1892, 0.3633, 0.2017], ["O", "4e", 0, 0.4651, 0.25], ["O", "8f", 0.1042, 0.1884, 0.1319], ["O", "8f", 0.1446, 0.1599, 0.6508], ["O", "8f", 0.2411, 0.0184, 0.9135]], "relaxed_in": "r²SCAN", "before_relaxation": {"source": "a guess, made by putting other elements into another crystal's structure, and relaxing or resizing it with learned potentials", "space_group": "C2/c", "cell": {"a": 7.164, "b": 8.343, "c": 9.862, "beta": 103.03}, "sites": [["Zr", "4a", 0, 0, 0], ["As", "8f", 0.1905, 0.3613, 0.2026], ["O", "4e", 0, 0.4622, 0.25], ["O", "8f", 0.1069, 0.187, 0.1319], ["O", "8f", 0.1449, 0.1609, 0.6491], ["O", "8f", 0.2383, 0.0195, 0.911]]}}, "notes_on_the_results": {"notes": ["Through its 6 O, Zr shares corners with 6 As. Through its 4 O, As shares corners with 3 Zr and 1 As (As–O–As 122°).", "Another structure of this formula, one built by analogy with a form of TiAs₂O₇, in space group P2_1/c, lies 5 meV per atom below the crystal, which counts as a tie, and its volume is about 12% larger.", "The relaxed crystal is itself among the listed phases, one built by analogy with a form of TiAs₂O₇.", "No moments survive from a start with parallel spins.", "The band gap is indirect, from a point near k = (0.09, 0, 0.21) to the zone-boundary point k = (0, 1, 0). The least direct gap lies at Γ. Here k is in the reciprocal axes of the conventional cell."]}, "run_times": {"relaxation_and_ground_state": ["The learned potential PET-MAD, first guess at the structure, which DFT may not use (20 atoms): 16 s on 4 vCPUs (AMD EPYC).", "r²SCAN single point (20 atoms, 45 k-points, spin-polarised): 28 s on 4 vCPUs (AMD EPYC).", "r²SCAN single point (20 atoms, 147 k-points): 10 s on 16 vCPUs (AMD EPYC).", "r²SCAN relaxation (20 atoms, 45 k-points, 5 steps): 9 s on 16 vCPUs (AMD EPYC).", "r²SCAN single point with band energies (20 atoms, 45 k-points, bands at 78 k-points): 12 s on 16 vCPUs (AMD EPYC).", "r²SCAN single point with band energies, 2 runs (20 atoms, 45 k-points): 15 s (bands at 21 k-points) and 15 s (bands at 10 k-points) on 4 vCPUs (AMD EPYC).", "Together these used 13 vCPU-minutes."]}}